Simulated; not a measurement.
{"formula": "MnSb4Se7", "space_group": "Cm", "property": "Bader charges", "method": {"name": "r²SCAN+rVV10, with Bader's analysis of the density", "program": "our DFT code", "known_error": "In our tests on over 100 crystals, our DFT code's and VASP's mean charges of an element differed by 0.01 e in the median, and by about 0.3 e at most, in perchlorates, where our DFT code's match a calculation with all the electrons."}, "notes": ["Sites are numbered by element in the order of the structure's list, and are given only where an element's atoms differ by 0.05 e or more.", "A Bader charge is not an oxidation state: in a salt it's usually smaller, and in an alloy it also counts how the atoms share the space.", "Our own script averages the atoms' charges, and gives any maximum of the density on a bond between two like atoms of a non-metal or metalloid to those atoms.", "The values leave out spin–orbit coupling.", "The remaining notes are on the crystal's structure and ground state.", "A non-collinear magnetic order, of which none was calculated, may be lower.", "Without a U, the gap in r²SCAN+rVV10 of a compound with moments on an open d shell can be several times too narrow.", "With spin–orbit coupling a gap in r²SCAN+rVV10 is usually too narrow, so it needn't be nearer the real one than the gap without.", "r²SCAN+rVV10 can choose the wrong magnetic order, or give one to a crystal that really has none."], "caution": "The crystal's structure or ground state is in some doubt; see the notes after the results.", "values": {"mean_charges_e": {"Mn": 1.17, "Sb": 1.02, "Se": -0.75}, "charges_of_unlike_sites_e": {"Se1": -0.71, "Se2": -0.74, "Se3": -0.85, "Se4": -0.63, "Se5": -0.82, "Se6": -0.75, "Se7": -0.77}, "mean_basin_volumes_Å3": {"Mn": 12.6, "Sb": 23.7, "Se": 30.8}}, "structure": {"cell": {"a": 13.279, "b": 4.002, "c": 12.517, "beta": 103.85}, "sites": [["Mn", "2a", 0, 0, 0], ["Sb", "2a", 0.1147, 0, 0.4419], ["Sb", "2a", 0.2627, 0, 0.8632], ["Sb", "2a", 0.4195, 0, 0.5733], ["Sb", "2a", 0.7468, 0, 0.1614], ["Se", "2a", 0.0771, 0, 0.6413], ["Se", "2a", 0.1196, 0, 0.1985], ["Se", "2a", 0.3836, 0, 0.0632], ["Se", "2a", 0.4634, 0, 0.3776], ["Se", "2a", 0.6294, 0, 0.9592], ["Se", "2a", 0.7768, 0, 0.4673], ["Se", "2a", 0.8795, 0, 0.803]], "relaxed_in": "r²SCAN+rVV10", "starting_structure": "a calculated one from the Alexandria database"}, "ground_state": {"method": "r²SCAN+rVV10", "program": "our DFT code", "energy_above_hull_meV_per_atom": 21, "magnetic_order": "antiferromagnetic"}, "notes_on_the_results": {"notes": ["The remaining notes are on the crystal's structure and ground state.", "The ground state's band edges weren't searched for again with spin–orbit coupling, so its gap with that may be too wide."]}, "run_times": {"this_property": ["Our DFT code, r²SCAN+rVV10 single point with Bader charges (24 atoms, 60 k-points, spin-polarised): 1.7 min on 16 vCPUs (AMD EPYC)."]}}